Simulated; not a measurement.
{"formula": "PdP2", "space_group": "C2/c", "property": "point defect", "of": {"defect": "Ge on P's site"}, "method": {"name": "r²SCAN supercell at one k-point, searched from several starting structures in PBEsol, corrected for its size, and set against HSE06's band edges", "program": "VASP 6.6.1, with our DFT code for the band edges and the permittivity, and pydefect 0.10.1 for the correction", "known_error": "Twenty-four acceptors' levels were 0.26 eV from measured ones on average, and mostly too deep; formation energies were 0.5 eV off for Schottky and Frenkel pairs, nearly all in halides, and a like calculation of neutral oxygen vacancies was 0.8 eV off."}, "notes": ["Charges from +1 to −1 were calculated, in a supercell of 54 atoms whose images lie 10.0 Å apart. There, at one mean-value k-point, away from Γ, VASP relaxed eight defect structures with PBEsol, and then, with r²SCAN, the best at each charge that the defect held. A relaxation stops, often at its first step in the second functional, once it is predicted to gain under 4 meV more in the first or 8 meV in the second, and that gain is counted. One that runs out of steps may have up to 50 meV left. The size correction (after Kumagai and Oba) uses a static permittivity of 18 to 21 by axis.", "This method can miss carriers that trap themselves on low-spin Co in its oxides, so it may miss one on Pd here, and a shallow level may in truth be deep.", "Only the nearest neighbours are listed, so longer bonds may be left out."], "values": {"host_band_gap_eV": 1.0, "stable_charges": [0, -1], "transition_levels": [{"charges": "0/-1", "above_valence_band_eV": 0.02, "below_conduction_band_eV": 0.98, "kind": "shallow acceptor"}], "formation_energy_with_fermi_level_at_valence_band_top_eV": {"0": 1.23, "-1": 1.25}, "formation_energy_with_fermi_level_in_mid_gap_eV": 0.75, "growth_for_these_energies": {"favours_the_defect": "most", "chemical_potentials_from_elements_at_0_K_eV": {"Ge": 0.0, "P": -0.33}, "in_equilibrium_with": ["elemental Ge", "solid PdGe from the Materials Project"]}}, "structure": {"cell": {"a": 6.894, "b": 5.864, "c": 5.887, "beta": 121.67}, "sites": [["Pd", "4c", 0.25, 0.25, 0], ["P", "8f", 0.1862, 0.1241, 0.334]], "relaxed_in": "r²SCAN", "starting_structure": "a calculated one from the Materials Project"}, "ground_state": {"method": "r²SCAN", "program": "our DFT code", "energy_above_hull_meV_per_atom": 0, "magnetic_order": "none"}, "notes_on_the_results": {"notes": ["Aligned by the mean electrostatic potential, HSE06's valence-band top lies 0.43 eV below r²SCAN's, and its conduction-band bottom 0.01 eV above r²SCAN's, whose gap is 0.56 eV with the supercell's settings. Unless it is said below, a deep level stays put while those edges move, so its depth changes by that edge's shift.", "The level (0/−1) is shallow: no deeper state of its hole was found by a search that began in PBEsol, and a hydrogen-like model with a calculated band mass of 0.69 free-electron masses binds it by roughly 0.024 eV.", "At a charge of −1, it has 2 P at 2.33 to 2.37 Å and 2 Pd at 2.42 Å, where P had 2 P at 2.22 Å and 2 Pd at 2.35 Å.", "The remaining notes are on the crystal's structure and ground state.", "At its size, the gap in r²SCAN is typically 20 to 40% too narrow, by our tests, and can be under half the real one."]}, "run_times": {"this_property": ["Our DFT code, r²SCAN single point (6 atoms, 100 k-points): 6 s on 4 vCPUs (AMD EPYC).", "Our DFT code, HSE06 single point with band energies (6 atoms, 150 k-points, bands at 10 k-points): 81 s on 16 vCPUs (AMD EPYC).", "Our DFT code, r²SCAN single point with band energies (6 atoms, 175 k-points, bands at 4 k-points): 6 s on 4 vCPUs (AMD EPYC).", "Our DFT code, r²SCAN DFPT Γ-point phonons, permittivity and Born charges with their ground state (6 atoms, 216 k-points, 405-point k-mesh for the density and further k-points of its own for the field's response): 43 s on 16 vCPUs (AMD EPYC).", "pydefect, finite-size charge corrections, 7 runs: 2 to 4 s each on 4 vCPUs (Intel Xeon), summing to 16 s.", "Its runs, timed or not, include those on the perfect crystal, and any on an element, but not those behind its hull of competing phases."]}}